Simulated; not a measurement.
{"formula": "Y2FeIr4B4", "space_group": "Fmmm", "property": "orbital make-up of the electronic states", "method": {"name": "r²SCAN, with Löwdin's projections of the states", "program": "our DFT code", "known_error": "In our tests on 61 crystals, our DFT code and VASP agreed within 0.05 eV on a centre and 1 point on a share nine times in ten, but another choice of orbitals often changes a share by 10 to 60% of itself, and typically moves a centre by 0.1 eV, or by 0.3 for an early metal's d and 0.7 for a metal's p."}, "notes": ["Our DFT code projects the states on free atoms' orbitals, made orthogonal by Löwdin's method, and our own script averages over energy, so counts and shares are approximate.", "A shell's centre is the mean energy of the middle 80% of its filled states, over all its element's atoms, and its marks are the means around their 10% and 90% points. Its count includes its share of the bonds, so a formally empty shell has one too.", "Energies are from the Fermi level, and states are counted down to −12 eV, or −17 for Y 4d and B 2p. A shell may have gaps between its marks, so its centre is a mean and needn't be a level. Weight in a distant band can pull a mark far out, and the centre too.", "Densities of states are of both spins, and are converged to about 5%, except beside narrow peaks and in dips. Those at the Fermi level are averaged over about 0.1 eV, so beside a steep edge they take in its tail.", "The rest of the states lies in shells that aren't named, such as most elements' outer s, or in no orbital, as between the atoms. Most metals' empty p shells aren't projected on, so their neighbours' counts and shares take in part of that weight.", "The d shell of Y is wide enough to take in part of the neighbours' states, so its weight in the filled states and at the Fermi level can be too high.", "These states are calculated without spin–orbit coupling, which would split Ir 5d.", "The remaining notes are on the crystal's structure and ground state.", "r²SCAN puts the magnetic metals Cr, Fe and Co too low in energy beside many of their compounds, so one that has been made can seem unstable, most of all where that element is among its competing phases."], "structure": {"cell": {"a": 5.441, "b": 9.385, "c": 11.331}, "sites": [["Y", "8i", 0, 0, 0.3627], ["Fe", "4a", 0, 0, 0], ["Ir", "8e", 0.25, 0.25, 0], ["Ir", "8f", 0.25, 0.25, 0.25], ["B", "16m", 0, 0.1478, 0.1298]], "relaxed_in": "r²SCAN", "starting_structure": "a calculated one from the Open Quantum Materials Database"}, "values": {"filled_shells": {"Y 4d": {"electrons_per_atom": 2.0, "centre_eV": -3.23, "lower_mark_eV": -7.9, "upper_mark_eV": -0.7}, "Fe 3d": {"electrons_per_atom": 6.9, "centre_eV": -1.61, "lower_mark_eV": -4.4, "upper_mark_eV": -0.4}, "Ir 5d": {"electrons_per_atom": 7.8, "centre_eV": -3.88, "lower_mark_eV": -7.1, "upper_mark_eV": -1.3}, "B 2p": {"electrons_per_atom": 2.5, "centre_eV": -4.48, "lower_mark_eV": -7.4, "upper_mark_eV": -1.4}}, "states_at_the_fermi_level_per_eV_per_atom": 0.17, "mean_states_per_eV_per_atom_in_ranges_from_the_fermi_level": {"−1.5 to 0 eV": 0.65, "−0.3 to 0 eV": 0.23, "0 to 0.3 eV": 0.17, "0 to 1.5 eV": 0.34}, "shares_at_the_fermi_level_percent": {"Fe 3d": 31, "Y 4d": 23, "Ir 5d": 22, "B 2p": 14, "the rest": 9}, "states_at_the_fermi_level_per_eV_per_atom_of_its_element": {"Y 4d": 0.22, "Fe 3d": 0.59, "Ir 5d": 0.1, "B 2p": 0.066}}, "ground_state": {"method": "r²SCAN", "program": "our DFT code", "energy_above_hull_meV_per_atom": 54, "magnetic_order": "none"}, "notes_on_the_results": {"notes": ["Within 1.5 eV of the Fermi level the density of states, per eV and atom and averaged over about 0.1 eV, is highest (1.23) at −1.45 eV. It stays above half of that from −1.83 to −0.73 eV, which reaches beyond those 1.5 eV. Within 1.5 eV of the Fermi level it is lowest (0.16) at +0.10 eV."]}, "run_times": {"this_property": ["Our DFT code, r²SCAN single point with density of states (11 atoms, 8×8×8 k-mesh, 15×15×15 k-mesh for the density of states): 32 s on 16 vCPUs (AMD EPYC)."]}}